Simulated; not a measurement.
{"formula": "Zr2Pd2Ag2InAl", "space_group": "P-4m2", "property": "Bader charges", "method": {"name": "r²SCAN, with Bader's analysis of the density", "program": "our DFT code", "known_error": "In our tests on over 100 crystals, our DFT code's and VASP's mean charges of an element differed by 0.01 e in the median, and by about 0.3 e at most, in perchlorates, where our DFT code's match a calculation with all the electrons."}, "notes": ["Sites are numbered by element in the order of the structure's list, and are given only where an element's atoms differ by 0.05 e or more.", "A Bader charge is not an oxidation state: in a salt it's usually smaller, and in an alloy it also counts how the atoms share the space.", "Our own script averages the atoms' charges, and gives any maximum of the density on a bond between two like atoms of a non-metal or metalloid to those atoms.", "Electrons between the atoms, as in an electride, count as an atom's unless the density has a maximum there."], "structure": {"cell": {"a": 4.618, "c": 6.691}, "sites": [["Zr", "1a", 0, 0, 0], ["Zr", "1c", 0.5, 0.5, 0.5], ["Pd", "2g", 0, 0.5, 0.2681], ["Ag", "2g", 0, 0.5, 0.7396], ["In", "1b", 0.5, 0.5, 0], ["Al", "1d", 0, 0, 0.5]], "relaxed_in": "r²SCAN", "starting_structure": "a calculated one from the Open Quantum Materials Database"}, "values": {"mean_charges_e": {"Zr": 1.62, "Pd": -1.36, "Ag": -0.82, "In": 0.09, "Al": 1.02}, "charges_of_unlike_sites_e": {"Zr1": 1.59, "Zr2": 1.65}, "mean_basin_volumes_Å3": {"Zr": 14.1, "Pd": 22.0, "Ag": 20.0, "In": 19.1, "Al": 11.5}}, "ground_state": {"method": "r²SCAN", "program": "our DFT code", "energy_above_hull_meV_per_atom": 58, "magnetic_order": "none"}, "run_times": {"this_property": ["Our DFT code, r²SCAN single point with Bader charges (8 atoms, 640 k-points): 34 s on 4 vCPUs (AMD EPYC)."]}}